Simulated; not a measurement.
{"formula": "MgGa2S4", "space_group": "P-42m", "property": "Bader charges", "method": {"name": "r²SCAN, with Bader's analysis of the density", "program": "our DFT code", "known_error": "In our tests on over 100 crystals, our DFT code's and VASP's mean charges of an element differed by 0.01 e in the median, and by about 0.3 e at most, in perchlorates, where our DFT code's match a calculation with all the electrons."}, "notes": ["A Bader charge is not an oxidation state: in a salt it's usually smaller, and in an alloy it also counts how the atoms share the space.", "Our own script averages the atoms' charges, and gives any maximum of the density on a bond between two like atoms of a non-metal or metalloid to those atoms.", "The remaining notes are on the crystal's structure and ground state.", "The gap in r²SCAN is typically 20 to 30% too narrow, by our tests."], "structure": {"cell": {"a": 5.199, "c": 5.698}, "sites": [["Mg", "1a", 0, 0, 0], ["Ga", "2f", 0.5, 0, 0.5], ["S", "4n", 0.264, 0.264, 0.2596]], "relaxed_in": "r²SCAN", "starting_structure": "a calculated one from the Alexandria database"}, "values": {"mean_charges_e": {"Mg": 1.68, "Ga": 1.33, "S": -1.08}, "mean_basin_volumes_Å3": {"Mg": 6.4, "Ga": 12.5, "S": 30.6}}, "ground_state": {"method": "r²SCAN", "program": "our DFT code", "energy_above_hull_meV_per_atom": 23, "magnetic_order": "none"}, "notes_on_the_results": {"notes": ["The remaining notes are on the crystal's structure and ground state.", "The crystal lies 23 meV per atom above another structure of this formula, one from the Materials Project in space group C2/c."]}, "run_times": {"this_property": ["Our DFT code, r²SCAN single point with Bader charges (7 atoms, 250 k-points): 11 s on 4 vCPUs (AMD EPYC)."]}}